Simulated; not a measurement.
{"formula": "Mg3Co2P2", "space_group": "Cmcm", "property": "optical response and colour of a metal", "method": {"name": "r²SCAN", "program": "dft", "known_error": "In our tests on 21 metals, its reflectance near 633 nm missed the measured one by 4 percentage points in the median, but by 19 to 28 in copper, TiN and AuAl₂, and in an earlier test by 38 in VN."}, "notes": ["The spectrum is that of independent particles, without local fields or spin–orbit coupling. The free electrons' damping isn't calculated, but taken as 0.1 eV. The transitions between bands are smeared by 0.1 eV, and their lifetimes, which would smooth peaks and dips, are left out.", "A reflectance is a flat surface's at normal incidence, and the colour is that of its mirror reflection in daylight. They and ε are means over polarisations. The film is free-standing and has that mean ε, and the sunlight is AM1.5G. The sphere is far smaller than the wavelength, and a value for a range is a mean over photon energy. The dip is the lowest clear local minimum from 390 to 750 nm, and its place is only rough.", "The lowest plasmon is taken as the first energy at which ε₁ rises through zero with an ε₂ under 2, or under 5 if that zero is sharp. The strongest peak of energy loss can lie far higher. Over 8 eV ε₁ often grazes zero, so the plasmon can be many eV wide, and another zero could have counted. Its energy hasn't been tested against measurement.", "The remaining notes are on the crystal's structure and ground state.", "r²SCAN puts the magnetic metals Cr, Fe and Co too low in energy beside many of their compounds, so one that has been made can seem unstable, most of all where that element is among its competing phases."], "structure": {"cell": {"a": 3.673, "b": 9.474, "c": 11.622}, "sites": [["Mg", "4c", 0, 0.0129, 0.25], ["Mg", "8f", 0, 0.2785, 0.6045], ["Co", "8f", 0, 0.4331, 0.0868], ["P", "4a", 0, 0, 0], ["P", "4c", 0, 0.3061, 0.25]], "relaxed_in": "r²SCAN", "starting_structure": "a calculated one from the Open Quantum Materials Database"}, "values": {"unscreened_plasma_energy_of_free_electrons_eV": 4.08, "least_unscreened_plasma_energy_over_polarisations_eV": 1.86, "polarisation_of_plasmon_and_onset": "along a", "lowest_plasmon_eV": 18.17, "interband_onset_eV": null, "reflectance_percent": {"450 nm": 38, "550 nm": 44, "633 nm": 50, "650 nm": 51}, "permittivity_at_633_nm": {"ε1": 1.0, "ε2": 13}, "dip_in_reflectance": {"wavelength_nm": 410, "reflectance_percent": 36}, "interband_ε2": {"0.5 eV": 22, "0.75 eV": 26, "1 eV": 21, "1.25 eV": 15, "1.5 eV": 17, "2 eV": 12, "3 eV": 9.2, "5 eV": 7.2}, "colour_CIELAB": {"L*": 72, "a*": 3, "b*": 8, "C*": 8}, "sunlight_absorbed_by_an_opaque_piece_percent": 47, "daylight_through_a_10_nm_film_percent": 37, "width_of_hyperbolic_range_eV": 0.55, "absorption_of_a_small_sphere_in_water_um2_per_um3": {"400 to 700 nm": 20, "700 to 1350 nm": 5.2}, "mean_interband_ε2_from_800_to_2500_nm": 20}, "ground_state": {"method": "r²SCAN", "program": "dft", "energy_above_hull_meV_per_atom": 96, "magnetic_order": "none"}, "notes_on_the_results": {"notes": ["The free electrons' plasma energy is 4.08 eV (6.4 along a, 1.9 along b and 2.2 along c). The plasmon is given for light polarised along a, where the crystal conducts best. That polarisation's ε₁ first rises through zero at 2.46 eV, but with an ε₂ of 6.0 that is too damped to count as a plasmon. The lowest zero that is sharp, or has little loss, is the plasmon at 18.17 eV.", "Up to 8 eV, the mean ε₂ of the transitions between bands has local peaks of 26 at 0.8 eV and 9.4 at 5.8 eV. For light polarised along a, the ε₂ of the transitions between bands is already over 1 at 0.3 eV, the lowest energy that is looked at, so no onset is given. A clear window, in which it stays under 1 just above the plasmon, is looked for only where the plasmon lies under 5 eV.", "At 633 nm, by axis, ε is −5.5 + 8.1i along a, 7.0 + 16i along b and 1.5 + 15i along c. Depending on the polarisation, it reflects 57% along a, 45% along b and 47% along c, a contrast of 12 points.", "The absorption of a small sphere of it in water has no strong, clear peak between 0.5 and 5 eV, but rises to 50 μm² per μm³ by 5 eV. The sphere's plasmon needs ε₁ near −3.5 and a small ε₂.", "From 0.41 eV to 0.96 eV the crystal is hyperbolic: ε₁ is negative for one polarisation and positive for another, and in both larger in size than ε₂. The loss matters least at 0.53 eV, where ε is −128 + 62i along a, 14 + 6.4i along b and 30 + 32i along c. Its lower end is set by the positive ε₁, and just beyond it ε is 20 + 21i along c. Its upper end is set by the positive ε₁, and just beyond it ε is 20 + 20i along b."]}, "run_times": {"this_property": ["r²SCAN single point with independent-particle optics (14 atoms, 324 k-points, 159 bands, k·p interpolation between the k-points): 3.3 min on 4 vCPUs (AMD EPYC)."]}}